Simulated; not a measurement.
{"formula": "Lu(OH)Se", "space_group": "P2_1/m", "property": "band gap under pressure", "method": {"name": "r²SCAN, from cells of slightly less and more volume with the shape and atoms relaxed, at 0 K", "program": "dft", "known_error": "In our tests of r²SCAN on nine mostly stiff crystals without moments, the gap's dE/d ln V was on average 1.0 eV from the measured one and its dE/dP 7 meV per GPa, though a soft crystal's error per GPa can be many times that."}, "notes": ["The remaining notes are on the crystal's structure and ground state.", "The gap in r²SCAN is typically 20 to 30% too narrow, by our tests."], "caution": "Some of these results are doubtful; see the notes after them.", "structure": {"cell": {"a": 5.596, "b": 3.924, "c": 6.328, "beta": 114.18}, "sites": [["Lu", "2e", 0.1454, 0.25, 0.2781], ["O", "2e", 0.8327, 0.25, 0.9041], ["H", "2e", 0.6544, 0.25, 0.8935], ["Se", "2e", 0.6866, 0.25, 0.3541]], "relaxed_in": "r²SCAN", "starting_structure": "a calculated one, made by putting other elements into a structure from the Materials Project or the Crystallography Open Database and relaxing it with the learned potential PET-OMat"}, "values": {"gap_slope_with_pressure_meV_per_GPa": -24.1, "gap_slope_with_log_volume_eV": 1.72, "least_direct_gap_slope_with_log_volume_eV": 0.82, "hydrostatic_bulk_modulus_GPa": 71.2}, "ground_state": {"method": "r²SCAN", "program": "dft", "energy_above_hull_meV_per_atom": 0, "band_gap_eV": 2.59, "magnetic_order": "none"}, "notes_on_the_results": {"notes": ["With 2% less and more volume (steps of 0.02 in ln V), and the shape and atoms relaxed, the pressure changes by +1.48 and −1.37 GPa, which is a bulk modulus of 71.2 GPa. Each 1% of volume changes a by 0.22%, b by 0.37% and c by 0.40%, and the angles too.", "The r²SCAN gap changes by −35 meV when squeezed and by +34 meV when stretched, so dE/d ln V is 1.72 eV and dE/dP is −24.1 meV per GPa.", "The least direct gap changes by −17 meV when squeezed and by +15 meV when stretched, so its dE/d ln V is 0.82 eV and its dE/dP is −11.5 meV per GPa.", "A slope of under 1 eV in the volume is within the method's error, so even its sign is unsure."]}, "run_times": {"this_property": ["r²SCAN relaxation in a fixed cell, 7 runs (8 atoms, 300 k-points): from 11 s (1 step) to 26 s (5 steps) on 16 vCPUs (Intel Xeon), summing to 2.0 min.", "r²SCAN single point with band energies, 3 runs (8 atoms, 72 k-points): from 11 s (bands at 73 k-points) to 20 s (bands at 86 k-points) on 4 vCPUs (Intel Xeon), summing to 50 s.", "Together these used 36 vCPU-minutes."]}}